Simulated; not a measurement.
{"formula": "Y2NiAu3Al4", "space_group": "P-4m2", "property": "optical response and colour of a metal", "method": {"name": "r²SCAN", "program": "dft", "known_error": "In our tests on 21 metals, its reflectance near 633 nm missed the measured one by 4 percentage points in the median, but by 19 to 28 in copper, TiN and AuAl₂, and in an earlier test by 38 in VN."}, "notes": ["The spectrum is that of independent particles, without local fields or spin–orbit coupling. The free electrons' damping isn't calculated, but taken as 0.1 eV. The transitions between bands are smeared by 0.1 eV, and their lifetimes, which would smooth peaks and dips, are left out.", "A reflectance is a flat surface's at normal incidence, and the colour is that of its mirror reflection in daylight. They and ε are means over polarisations. The film is free-standing and has that mean ε, and the sunlight is AM1.5G. The sphere is far smaller than the wavelength, and a value for a range is a mean over photon energy. The dip is the lowest clear local minimum from 390 to 750 nm, and its place is only rough.", "r²SCAN puts the filled d bands of Au too high, so any transitions from them begin too low, in a true metal by some tenths of an eV.", "The lowest plasmon is taken as the first energy at which ε₁ rises through zero with an ε₂ under 2, or under 5 if that zero is sharp. The strongest peak of energy loss can lie far higher. Over 8 eV ε₁ often grazes zero, so the plasmon can be many eV wide, and another zero could have counted. Its energy hasn't been tested against measurement."], "values": {"unscreened_plasma_energy_of_free_electrons_eV": 5.08, "least_unscreened_plasma_energy_over_polarisations_eV": 4.15, "polarisation_of_plasmon_and_onset": "across c", "lowest_plasmon_eV": 14.31, "interband_onset_eV": null, "reflectance_percent": {"450 nm": 46, "550 nm": 46, "633 nm": 57, "650 nm": 59}, "permittivity_at_633_nm": {"ε1": -5.5, "ε2": 11}, "dip_in_reflectance": {"wavelength_nm": 390, "reflectance_percent": 38}, "interband_ε2": {"0.5 eV": 59, "0.75 eV": 43, "1 eV": 24, "1.25 eV": 19, "1.5 eV": 16, "2 eV": 10, "3 eV": 8.3, "5 eV": 6.9}, "plasmonic_quality_−ε1/ε2_at_633_nm": 0.51, "colour_CIELAB": {"L*": 75, "a*": 5, "b*": 2, "C*": 6}, "sunlight_absorbed_by_an_opaque_piece_percent": 38, "daylight_through_a_10_nm_film_percent": 38, "width_of_hyperbolic_range_eV": 0.0, "absorption_of_a_small_sphere_in_water_um2_per_um3": {"400 to 700 nm": 24, "700 to 1350 nm": 6.1}, "mean_interband_ε2_from_800_to_2500_nm": 30}, "structure": {"cell": {"a": 4.222, "c": 10.488}, "sites": [["Y", "2g", 0, 0.5, 0.2415], ["Ni", "1a", 0, 0, 0], ["Au", "1b", 0.5, 0.5, 0], ["Au", "2g", 0, 0.5, 0.6401], ["Al", "1c", 0.5, 0.5, 0.5], ["Al", "1d", 0, 0, 0.5], ["Al", "2g", 0, 0.5, 0.8774]], "relaxed_in": "r²SCAN", "starting_structure": "a calculated one from the Alexandria database"}, "ground_state": {"method": "r²SCAN", "program": "dft", "energy_above_hull_meV_per_atom": 60, "magnetic_order": "none"}, "notes_on_the_results": {"notes": ["The free electrons' plasma energy is 5.08 eV (5.5 across c and 4.1 along c). The plasmon is given for light polarised across c, where the crystal conducts best. That polarisation's ε₁ first rises through zero at 3.05 eV, but with an ε₂ of 7.7 that is too damped to count as a plasmon. The lowest zero that is sharp, or has little loss, is the plasmon at 14.31 eV.", "Up to 8 eV, the mean ε₂ of the transitions between bands has a local peak of 11 at 4.1 eV. For light polarised across c, the ε₂ of the transitions between bands is already over 1 at 0.3 eV, the lowest energy that is looked at, so no onset is given. A clear window, in which it stays under 1 just above the plasmon, is looked for only where the plasmon lies under 5 eV.", "At 633 nm, depending on the polarisation, it reflects 55% across c and 61% along c, a contrast of 7 points by the unrounded values.", "The absorption of a small sphere of it in water has no strong, clear peak between 0.5 and 5 eV, but rises to 74 μm² per μm³ by 5 eV. The sphere's plasmon needs ε₁ near −3.5 and a small ε₂.", "From 3.96 eV to 4.21 eV, ε₁ is negative for one polarisation and positive for another, and that is the widest of several such stretches. But to count as hyperbolic it has to be larger in size than ε₂ in both, and no such range is 0.05 eV wide. Within that stretch it comes nearest at 4.10 eV, where ε is −0.85 + 11i across c and 0.95 + 11i along c."]}, "run_times": {"this_property": ["r²SCAN single point with independent-particle optics (10 atoms, 300 k-points, 75-point k-mesh for the optics, 128 bands, k·p interpolation between the k-points): 66 s on 4 vCPUs (AMD EPYC)."]}}